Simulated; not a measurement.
{"step": "Ru(Me-amd)2(CO)2* → Ru(Me-amd)(CO)2* + Me-amd*", "covered_by": "H*, 8 in the cell, or 5.0 a nm²", "abbreviations": {"Me-amd": "N,N'-dimethylacetamidinate, C4H9N2"}, "face": "Ru(0001)", "about": "Part of a network of reactions for the thermal atomic layer deposition of Ru on itself. The slab was cut from the crystal at rev-vdW-DF2's lattice (a = 2.711, c = 4.276 Å), and is 6.4 Å thick, with its lowest 50% of atoms held. In rev-vdW-DF2's tests of this slab with Cl, CO and an adatom, a finer k-mesh than the energies' moved an energy of adsorption by up to 0.01 eV (0.5%), a wider cell (where the site was the same) by 0.01 eV (0.6%), and more held layers by 0.07 eV (3.3%), where the percentages are of those energies' mean size.", "method": "Plane-wave PAW DFT in our DFT code. rev-vdW-DF2 made the structures and vibrations, from starts that learned potentials proposed, and r²SCAN+rVV10, optB88-vdW and RPBE are single points on those structures. optB88-vdW is close kin to rev-vdW-DF2, so their agreement shows little. RPBE has no dispersion, so it binds large fragments too weakly, to the slab and to each other. A star marks what is adsorbed. Energies are electronic, with no zero-point energy unless they say so. PET-MAD ran with D3 dispersion. The slab is Ru100, with its lowest 50 atoms held, in a cell of 1.59 nm² by 27.5 Å, with a dipole correction. Its k-mesh is 2×2 shifted for structures and 3×3 shifted for energies, which are extrapolated from a Gaussian smearing of 0.2 eV. Each energy had a search for lower electronic states. rev-vdW-DF2's also tested for a magnet, and the other methods have spin only where it found one. In a bond or a structure the slab's atoms are marked (s) and the layer's (l), and z is from the slab's highest atom under the layer alone. Atoms count as bonded within 1.22 times the sum of their covalent radii plus 0.1 Å, and hollows of different stacking aren't told apart. Wavenumbers are with the slab held still, so by the reduced mass the stretch of a bond to one of its atoms is too low, by up to about half where that atom is much the lighter. The layer is held still too, so the stretch of a heavy atom's bond to one of its light atoms can be several times too low. The layer's copies are spectators, and whatever the equation names is added to them. Every structure has that same count, which stay whole on the slab but are arranged anew, and its energy is taken against the layer alone, as its own search arranged it, which needn't be the lowest way. What is added can squeeze the spectators into the rest of a small cell, which can cost more than on a wide face at this coverage. Only a metal atom that is added, bare or in a complex, may bond to spectators, and not if one of its ligands is their like. Any other bond to one counts as another species, and so as another step. Whether such a layer would form, or last at a process's temperature, isn't tested here. Each reactant and product is at its lowest found, in a cell of its own with the whole layer. But Ru(Me-amd)2(CO)2* was sought by landing the free molecule, so a lower form may lie behind a barrier. A path may pass through such a form, and the values still count from the given one.", "the_layer_alone_in_rev-vdW-DF2": {"copies_by_their_bonds": {"H to 3 Ru": 8}}, "search": "The learned potential PET-MAD began 32 scans, tried tops in 112 further arrangements of the spectators, and refined the lowest. A further search put DFT's top on the clean face among the spectators. Another search began from a low pose of Ru(Me-amd)2(CO)2* that DFT had relaxed. DFT tried only the lowest few paths, and a lower one may exist. Moves between sites, of the spectators too, are taken to be faster than the step.", "known_errors": ["Against 15 barriers of small molecules on Ru, Rh, Ir and NiAl, derived from measurements (three are those of functionals that match molecular beams, one of them RPBE), the mean absolute error was 0.41 eV (46% of the mean size) in rev-vdW-DF2, 0.50 (55%) in r²SCAN+rVV10, 0.35 (39%) in optB88-vdW and 0.16 (18%) in RPBE. On average rev-vdW-DF2 put the 7 from the gas 0.56 eV (77%) too low, the 5 splittings on the surface 0.29 eV (31%) too low and the 3 recombinations 0.28 eV (22%) too high. In rev-vdW-DF2, 29 differences between them of over 0.2 eV (0.87 on average) were 58% off, and 86% had the right sign. So rev-vdW-DF2 missed our pass mark (0.2 eV and 25%, with differences under 50% off and 85% right in sign). RPBE met it. Trends between faces are barely tested. No measured case had a halogen, a precursor or a large ligand, or was on Mo or a silicide.", "In all 26 whole reactions that were checked against tabulated enthalpies (of metal halides, carbonyls and RuO₄), all four methods put the way from the gaseous precursor to the film too far uphill, by a mean 1.6 to 1.9 eV a molecule (47% to 57% of the mean size). Their spread doesn't show this error, and how it's shared among the steps is unknown.", "That check is of clean faces. Among spectators only two values were checked, water's binding among O on Ru and CO's barrier to burning among O on Rh (with 0.44 of a layer, against the measured 0.5), and the mean absolute error was 0.18 eV (20% of the mean size) in rev-vdW-DF2, 0.33 (37%) in r²SCAN+rVV10, 0.18 (21%) in optB88-vdW and 0.27 (30%) in RPBE. These are too few for a pass.", "A lower arrangement may exist. A fragment that is no step's reactant has seldom had such a start.", "Of 161 random states and tops on covered faces, a search twice as long from another seed found one lower by over 0.1 eV for 29 (18%), by 1.12 eV at most, and only a higher one for 25. It found one for 1 of the 2 that had none.", "In 14 random cases with no spin in the narrower cells, VASP's r²SCAN+rVV10 gave the saddles' heights over their two ends within 0.008 eV of this program's on average (1.0% of their mean size), and 0.04 eV at worst."], "outcome": "The top is a saddle that was converged on DFT's forces, with a negative curvature along its mode. DFT relaxations from its two sides gave the structures before and after it. Those could stop at 0.05 eV/Å, so either may be a shelf and no true minimum.", "top_above_the_reactants_eV": {"covered": {"rev-vdW-DF2": 0.39, "r²SCAN+rVV10": 0.42, "optB88-vdW": 0.37, "RPBE": 0.32, "range": "0.10 eV, 27% of their mean size (0.05 eV without RPBE)"}, "clean": {"rev-vdW-DF2": 0.33, "r²SCAN+rVV10": 0.4, "optB88-vdW": 0.22, "RPBE": -0.04}}, "top_above_the_free_molecule_eV": {"covered": {"rev-vdW-DF2": -4.13, "r²SCAN+rVV10": -4.91, "optB88-vdW": -4.05, "RPBE": -0.19, "range": "4.72 eV, 142% of their mean size (0.86 eV without RPBE)", "signs": "agree"}, "clean": {"rev-vdW-DF2": -4.39, "r²SCAN+rVV10": -5.13, "optB88-vdW": -4.39, "RPBE": -0.83}}, "rise_of_the_top_from_the_clean_face_eV": {"rev-vdW-DF2": 0.26, "r²SCAN+rVV10": 0.23, "optB88-vdW": 0.34, "RPBE": 0.64, "range": "0.41 eV, 112% of their mean size (0.11 eV without RPBE)", "signs": "agree"}, "entrance": "PET-MAD pressed the molecule through the layer onto the slab and lifted it off in several ways, and DFT relaxed only the highest point of the lowest one or two, with the height of its centre held and springs that keep its bonds from stretching far, which can raise it. A point whose layer then moved by over 0.8 Å is passed over, so the easiest way in may be lower. It lay 2.2 Å from the slab, and at -0.94 eV against the free molecule in rev-vdW-DF2. So no clear barrier over the gas was seen, but the potential may hide one further in.", "rates": {"about": "By transition-state theory, at kT/h over the highest in free energy of the top and the two sides, with no tunnelling, diffusion or count of equivalent paths. Where two fragments meet, a constant is per site, and is to be multiplied by both coverages. The adsorbate's atoms vibrate harmonically on a rigid slab, with imaginary modes and those under 50 cm⁻¹ raised to that, which understates the entropy of what is loosely bound. They leave out the layer's own vibrations and the entropy of its arrangements. The products apart have no energy here, so no rise to them is counted.", "°C": [200, 300, 400], "forward": {"rev-vdW-DF2_zero_point_change_to_the_top_eV": -0.05, "rev-vdW-DF2_prefactor_over_the_top_at_300_°C_per_s": "2.9e+13", "log10_rate_constant_per_s": {"rev-vdW-DF2": [9.7, 10.4, 10.9], "r²SCAN+rVV10": [9.5, 10.2, 10.8], "optB88-vdW": [9.9, 10.6, 11.1], "RPBE": [10.5, 11.1, 11.5], "range": [1.0, 0.9, 0.7], "range_without_RPBE": [0.4, 0.4, 0.3]}}, "from_the_gas": {"about": "Of an ideal gas that is trapped at every collision, and then either leaves or takes this step, on 15 sites a nm². It assumes a free way to where the path begins, which may be a ready hole in the layer, so the real chance may be orders of magnitude lower.", "collisions_per_site_and_s_at_10_Pa": [4500.0, 4100.0, 3700.0], "log10_chance_per_collision_if_the_way_in_is_free": {"rev-vdW-DF2": [0.0, 0.0, 0.0], "r²SCAN+rVV10": [0.0, 0.0, 0.0], "optB88-vdW": [0.0, 0.0, 0.0], "RPBE": [-9.2, -9.5, -9.7], "range": [9.2, 9.5, 9.7], "range_without_RPBE": [0.0, 0.0, 0.0]}}}, "in_rev-vdW-DF2": {"apart": {"Ru(Me-amd)2(CO)2*": "Ru to 2 Ru; N to 1 Ru (×3); H to 1 Ru; N to 2 Ru; C to 1 Ru"}, "along_the_path": {"before": {"eV_against_the_top_on_the_structures_mesh": -0.39, "parting_Ru1–N27_Å": 2.17, "bonded": "Ru to 2 Ru; N to 1 Ru (×3); H to 1 Ru; N to 2 Ru; C to 1 Ru"}, "top": {"eV_against_the_top_on_the_structures_mesh": 0.0, "parting_Ru1–N27_Å": 2.91, "bonded": "Ru to 3 Ru; N to 1 Ru (×3); N to 2 Ru; C to 1 Ru"}, "after": {"eV_against_the_top_on_the_structures_mesh": -0.15, "parting_Ru1–N27_Å": 3.51, "bonded": "Ru to 3 Ru; N to 1 Ru (×3); N to 2 Ru; C to 2 Ru; O to 1 Ru"}}, "at_the_top": {"bonds_to_the_slab_Å": {"Ru1–Ru(s)": [2.67, 2.82, 2.85], "N6–Ru(s)": [2.11], "N12–Ru(s)": [2.16], "N21–Ru(s)": [2.21, 2.24], "N27–Ru(s)": [2.08], "C34–Ru(s)": [2.03]}, "own_bonds_Å": {"C2–N6": 1.47, "N6–C7": 1.32, "C7–C8": 1.51, "Ru1–N12": 2.06, "C7–N12": 1.41, "N12–C13": 1.48, "C17–N21": 1.47, "N21–C22": 1.39, "C22–C23": 1.5, "C22–N27": 1.32, "N27–C28": 1.46, "Ru1–C32": 1.87, "C32–O33": 1.17, "Ru1–C34": 1.95, "C34–O35": 1.23}, "bader_charge_e": -0.97, "bader_charges_e": {"Ru1": 0.61, "C2": 0.31, "N6": -1.07, "C7": 0.88, "C8": 0.02, "N12": -0.98, "C13": 0.28, "C17": 0.32, "N21": -1.03, "C22": 0.92, "C23": 0.02, "N27": -1.1, "C28": 0.32, "C32": 0.79, "O33": -1.14, "C34": 0.55, "O35": -1.11}, "work_function_eV": {"the_layer_alone": 5.3, "with_it": 4.04}, "wavenumbers_cm-1": "79i 42 58 77 84 89 98 105 117 117 124 133 143 151 167 182 183 195 215 224 234 242 246 260 278 284 288 328 351 382 403 405 426 434 449 459 474 476 492 517 521 537 567 603 606 777 782 934 940 986 988 999 1016 1054 1058 1070 1071 1074 1089 1091 1111 1115 1123 1247 1269 1339 1349 1351 1364 1367 1381 1391 1396 1401 1405 1408 1409 1422 1428 1431 1440 1456 1459 1470 1490 1517 1875 2725 2875 2881 2889 2922 2938 2940 2943 2950 2952 2977 2988 3000 3001 3019 3023 3085 3091", "to_the_nearest_spectators_Å": ["H31–H(l) 2.60", "H3–H(l) 2.61", "H16–H(l) 2.67"], "structure_Å": "Ru1 0.00 0.00 2.26; C2 -4.05 2.04 2.89; H3 -4.88 1.71 2.25; H4 -4.07 1.43 3.81; H5 -4.23 3.09 3.16; N6 -2.79 1.90 2.15; C7 -1.68 2.03 2.85; C8 -1.73 2.37 4.32; H9 -0.75 2.25 4.80; H10 -2.06 3.41 4.45; H11 -2.44 1.73 4.85; N12 -0.42 2.02 2.21; C13 0.59 2.90 2.84; H14 1.49 2.91 2.20; H15 0.91 2.53 3.82; H16 0.20 3.93 2.92; C17 -3.48 -1.27 2.59; H18 -4.13 -0.61 1.95; H19 -3.12 -0.60 3.39; H20 -4.14 -2.05 3.00; N21 -2.36 -1.82 1.83; C22 -1.42 -2.46 2.63; C23 -1.81 -2.86 4.03; H24 -2.69 -3.52 3.95; H25 -1.01 -3.42 4.53; H26 -2.08 -2.01 4.66; N27 -0.30 -2.88 2.06; C28 0.77 -3.47 2.87; H29 0.84 -3.00 3.86; H30 1.73 -3.30 2.35; H31 0.64 -4.56 2.97; C32 0.21 -0.26 4.10; O33 0.36 -0.45 5.24; C34 1.88 -0.25 1.80; O35 3.02 -0.32 2.24; Ru(s) -1.63 -0.70 0.03; Ru(s) -0.28 1.76 0.07; Ru(s) 1.14 -0.69 -0.05; Ru(s) -2.96 1.73 0.05; Ru(s) -2.93 -2.96 0.02; Ru(s) -0.23 -3.00 -0.01; H(l) -0.21 -6.11 1.06; H(l) -7.05 0.88 1.05; H(l) 1.10 5.61 1.05"}}, "notes": ["Where a top lies below the reactants or the products, the barrier is only the rise to the higher of those."], "run_times": ["a search for a fragment's layers with the learned potential PET-MAD (138 atoms): 2,236 s on 16 vCPUs (AMD EPYC).", "anneals by molecular dynamics, and relaxations with a learned potential, and not DFT (108 atoms): 97 s on one shared H100.", "relaxations with a learned potential, and not DFT (108 atoms): 1 s on one shared H100.", "rev-vdW-DF2 relaxation of a slab in our DFT code, 5 runs (108 atoms): 61 to 408 s each on 16 vCPUs (AMD EPYC, Intel Xeon).", "rev-vdW-DF2 single point on a slab in our DFT code, with a search for lower electronic states, 4 runs (108 to 143 atoms): 52 to 2,866 s each on 16 vCPUs (AMD EPYC, Intel Xeon).", "a search for a fragment's poses with the learned potential PET-MAD (135 atoms): 962 s on 16 vCPUs (AMD EPYC).", "a search for a step's saddles with the learned potential PET-MAD, 5 runs (135 to 143 atoms): 376 to 4,858 s each on 16 vCPUs (AMD EPYC, Intel Xeon).", "a search for a fragment's poses among spectators with the learned potential PET-MAD (143 atoms): 1,632 s on 16 vCPUs (AMD EPYC).", "rev-vdW-DF2 search for a saddle and its ends in our DFT code, with the learned potential PET-MAD choosing the steps, 3 runs (143 atoms): 2,649 to 4,623 s each on 16 vCPUs (AMD EPYC, Intel Xeon).", "r²SCAN+rVV10 single point on a slab in our DFT code, with a search for lower electronic states, 2 runs (108 to 143 atoms): 416 to 1,601 s each on 16 vCPUs (AMD EPYC, Intel Xeon).", "optB88-vdW single point on a slab in our DFT code, with a search for lower electronic states, 2 runs (108 to 143 atoms): 87 to 247 s each on 16 vCPUs (AMD EPYC, Intel Xeon).", "RPBE single point on a slab in our DFT code, with a search for lower electronic states, 2 runs (108 to 143 atoms): 66 to 149 s each on 16 vCPUs (AMD EPYC, Intel Xeon).", "rev-vdW-DF2 force constants of an adsorbate by finite differences in our DFT code, 6 runs (143 atoms): 1,543 to 4,422 s each on 16 vCPUs (AMD EPYC, Intel Xeon)."]}